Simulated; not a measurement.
{"formula": "Mg2ZnO3", "space_group": "P-3m1", "property": "point defect", "of": {"defect": "Al on Zn's site"}, "method": {"name": "r²SCAN supercell at one k-point, searched from several starting structures in PBEsol, corrected for its size, and set against HSE06's band edges", "program": "VASP 6.6.1, with our DFT code for the band edges and the permittivity, and pydefect 0.10.1 for the correction", "known_error": "Twenty donors' levels were 0.15 eV from measured ones on average, but the seven deeper than 0.1 eV were 0.4 off and the worst 1.4; formation energies were 0.5 eV off for Schottky and Frenkel pairs, nearly all in halides, and a like calculation of neutral oxygen vacancies was 0.8 eV off."}, "notes": ["Charges from +1 to −1 were calculated, in a supercell of 96 atoms whose images lie 10.4 Å apart. There, at one mean-value k-point, away from Γ, VASP relaxed nine defect structures with PBEsol, and then, with r²SCAN, the best at each charge that the defect held. A relaxation stops, often at its first step in the second functional, once it is predicted to gain under 4 meV more in the first or 8 meV in the second, and that gain is counted. One that runs out of steps may have up to 50 meV left. The size correction (after Kumagai and Oba) uses a static permittivity of 12.3 to 14.2 by axis.", "The remaining notes are on the crystal's structure and ground state.", "The gap in r²SCAN is typically 20 to 30% too narrow, by our tests."], "caution": "Some of these results are doubtful; see the notes after them.", "values": {"host_band_gap_eV": 4.97, "stable_charges": [1, 0], "transition_levels": [{"charges": "+1/0", "above_valence_band_eV": 4.94, "below_conduction_band_eV": 0.02, "kind": "shallow donor"}], "formation_energy_with_fermi_level_at_valence_band_top_eV": {"+1": -2.73, "0": 2.21}, "formation_energy_with_fermi_level_in_mid_gap_eV": -0.25, "growth_for_these_energies": {"favours_the_defect": "most", "chemical_potentials_from_elements_at_0_K_eV": {"Al": -3.59, "Zn": 0.0}, "in_equilibrium_with": ["the phases into which the crystal would decompose, in its place", "elemental Zn", "solid ZnO from the Materials Project", "solid ZnAl₂O₄ from the Materials Project"]}}, "structure": {"cell": {"a": 2.991, "c": 7.307}, "sites": [["Mg", "2d", "1/3", "2/3", 0.3341], ["Zn", "1a", 0, 0, 0], ["O", "1b", 0, 0, 0.5], ["O", "2d", "1/3", "2/3", 0.8283]], "relaxed_in": "r²SCAN", "starting_structure": "a calculated one from the Materials Project"}, "ground_state": {"method": "r²SCAN", "program": "our DFT code", "energy_above_hull_meV_per_atom": 34, "magnetic_order": "none"}, "notes_on_the_results": {"notes": ["Aligned by the mean electrostatic potential, HSE06's valence-band top lies 0.92 eV below r²SCAN's, and its conduction-band bottom 0.17 eV above r²SCAN's, whose gap is 3.88 eV with the supercell's settings. Unless it is said below, a deep level stays put while those edges move, so its depth changes by that edge's shift.", "The level (+1/0) is shallow: no deeper state of its electron was found by a search that began in PBEsol, and a hydrogen-like model with a calculated band mass of 0.34 free-electron masses binds it by roughly 0.025 eV.", "At a charge of +1, it has 6 O at 1.98 Å, where Zn had 6 O at 2.13 Å.", "These energies put the crystal 34 meV per atom above its competing phases of other formulas, so it is taken as level with them, which narrows the chemical potentials' range or fixes them.", "At a charge of −1 the extra electrons spread widely from each of the search's usual starting structures that settled in PBEsol, whose conduction band lies too low. So three distorted starting structures were relaxed again at a k-point where that band lies 0.61 eV higher. None gave a settled structure with those electrons localised in the gap. A DX centre isn't ruled out.", "O₂ is taken as no richer than at 1000 K and 1 bar, and all else is at 0 K. With the Fermi level less than 2.73 eV above the valence-band top its energy is below zero, so it would form until it had pushed the Fermi level back.", "Only the nearest neighbours are listed, so longer bonds may be left out. HSE06 often makes so wide a gap too narrow, by a few tenths of an eV or, in the widest, by over 2 eV, so levels may lie further from one edge or both than is given, and one just inside the true gap may be missed. The edges' error also passes into the formation energies of charged states, and of those with a shallow or localised carrier.", "The remaining notes are on the crystal's structure and ground state.", "Learned potentials relaxed some other structures of this formula and put them higher, and DFT didn't calculate them, so one may still be lower."]}, "run_times": {"this_property": ["Our DFT code, r²SCAN single point (6 atoms, 243 k-points): 3 s on 4 vCPUs (AMD EPYC 9R45).", "Our DFT code, HSE06 single point with band energies (6 atoms, 147 k-points, bands at 3 k-points): 15 s on 16 vCPUs (AMD EPYC).", "Our DFT code, r²SCAN single point with band energies (6 atoms, 400 k-points, bands at 4 k-points): 3 s on 4 vCPUs (AMD EPYC 9R45).", "Our DFT code, r²SCAN DFPT Γ-point phonons, permittivity and Born charges with their ground state (6 atoms, 243 k-points, further k-points of its own for the field's response): 12 s on 4 vCPUs (AMD EPYC 9R45).", "pydefect, finite-size charge corrections, 9 runs: 2 to 3 s each on 4 vCPUs (AMD EPYC), summing to 20 s.", "Its runs, timed or not, include those on the perfect crystal, and any on an element, but not those behind its hull of competing phases."]}}